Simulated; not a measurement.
{"material": "amorphous SiO₂/largely crystalline HfO₂ with an oxide layer of 50% Ga and 50% Li", "family": "dipole layers between amorphous silica and largely crystalline hafnia", "design": {"dopant": "Li", "codopant": "Ga", "share": 50}, "added_cations_1e14_per_cm2": {"Ga": 3.63, "Li": 3.63}, "method": "Learned potentials made this structure. NEP89 quenched the two films, and PET-MAD relaxed them, and then, with every mass set to 25 u, melted the middle of the stack at 5000 K, held it at 3200 K for 4.5 ps, cooled it to 1400 K in 9 ps and then to 100 K, and relaxed it. r²SCAN at 500 eV (PAW, Γ point, dipole correction) then relaxed it for up to 12 steps, towards 0.12 eV/Å. Atoms tagged 0 stayed where the potentials put them, and those tagged 2 moved as one body. The undoped stacks' and crystalline oxides' values were calculated beforehand in the DFT code, with the same PAW files. A threshold shift is the vacuum step of a blank, which is the same stack with a layer of HfO₂, less this stack's.", "check_against_measurements": "This method missed its check: for six elements, differences between mean shifts were 0.32 V off, where 0.25 was allowed and predicting no change gives 0.44. That supports a large change's direction, and not its size. The other quantities are unchecked. No measured shift was compared for Ga. No measured shift was compared for Li.", "limits": "There is no silicon channel, gate metal or fixed charge, and the layer was put at the interface by hand. The potentials have no explicit long-range electrostatics. PET-MAD's energies favour large dipoles more than r²SCAN's do, so it probably exaggerates differences between layers. The slab's free faces can set its gap. The melt's height is fixed by an assumed volume for each oxide, which the added thickness mostly repeats.", "note": "This is one small glass. Its step scatters from glass to glass by 0.6 to 1.2 V, depending on the layer, so only the mean of many is a prediction. A state's shares are as the DFT code divides it among the atoms, and another division would give other shares.", "zero_of_the_shifts": "The blank only adds HfO₂ to HfO₂, which should shift nothing, yet its vacuum step lies 0.26 ± 0.05 V from that of the stack with no layer, for an unknown cause. So the zero of these shifts is unsure by about that much, and those from the blank were mostly more negative than the measured ones.", "threshold_shift_of_all_cells_V": {"mean": -0.603, "standard_error": 0.082, "cells": 127, "mean_from_the_stack_with_no_layer": -0.336}, "r2SCAN": {"vacuum_step_hafnia_less_silica_eV": -0.959, "slab_gap_eV": 4.432, "highest_filled_state_shares": {"O": 0.95, "Si": 0.0, "Hf": 0.05, "Li": 0.0, "Ga": 0.0}, "lowest_empty_state_shares": {"O": 0.5, "Si": 0.03, "Hf": 0.38, "Li": 0.02, "Ga": 0.07}, "threshold_shift_V": -0.585, "largest_force_left_eV_per_angstrom": 0.109, "dopants": {"Ga": {"effective_coordination_number": 4.16, "oxygen_bond_angstrom": 1.879, "share_of_its_oxygens_on_Si": 0.67, "share_of_its_oxygens_on_Hf": 0.33}, "Li": {"effective_coordination_number": 2.82, "oxygen_bond_angstrom": 1.961, "share_of_its_oxygens_on_Si": 0.55, "share_of_its_oxygens_on_Hf": 0.45}}, "Si_O_Si_bridges": 42, "oxygens_on_one_Si": 12, "O_O_bonds": 0}, "structure_from_the_learned_potentials": {"cell_angstrom": [10.5, 10.5, 28.0], "elements": "O Si Si Si O O O Si O O O O O O O Si O O Si Si O O Si O O Si O O Si O Si O Si O Si O O O Si O O O O O Si Si O O O Si O O O O Si O O Si O O O O O Si O Si O Si Si Si O O O O O Hf O Hf O O Hf Hf Hf Hf Hf O O O Hf O O O O Hf O Hf O O O O O O O O O O O O O Hf O Hf Hf O Hf Hf O O O O Hf Hf O O O Hf O O Hf O Hf Hf Hf O O O Hf O O O O Hf O O O Li O O O Ga O Ga O Li Ga Li Li O Ga O", "tags": "1110101001101010110001001000111010000111111011110110101010000101001110101111211111112121212222212212122212221221222111112111222111222211221221211111111111111111", "positions_angstrom": [[10.086, 8.323, 10.788], [5.828, 9.08, 10.255], [9.642, 8.347, 12.347], [6.634, 8.382, 7.476], [5.426, 2.167, 12.61], [3.826, 2.789, 8.791], [7.82, 1.45, 12.118], [9.465, 2.589, 8.244], [0.504, 2.255, 7.78], [6.277, 6.259, 13.378], [1.895, 7.542, 9.655], [0.215, 10.23, 7.737], [4.323, 8.683, 9.807], [9.564, 5.928, 6.056], [5.823, 0.024, 10.99], [0.152, 10.073, 6.102], [0.369, 3.409, 11.561], [6.44, 2.371, 10.09], [8.408, 1.641, 5.807], [4.251, 2.934, 7.251], [5.741, 6.997, 7.478], [6.379, 7.998, 11.324], [5.97, 5.375, 7.399], [7.142, 5.053, 6.335], [7.068, 4.51, 11.478], [5.689, 0.572, 6.069], [8.088, 7.968, 6.933], [10.138, 7.206, 8.367], [0.08, 1.942, 10.898], [1.705, 5.494, 12.561], [6.257, 3.978, 10.192], [8.391, 1.663, 7.442], [3.435, 3.272, 10.287], [6.766, 9.087, 8.918], [2.854, 0.858, 6.115], [1.548, 0.157, 5.443], [4.211, 0.313, 5.399], [1.136, 1.088, 9.962], [0.315, 7.258, 9.81], [7.908, 6.196, 15.549], [4.732, 4.168, 10.772], [8.811, 1.128, 14.556], [2.251, 4.372, 10.133], [4.683, 4.481, 6.952], [6.903, 7.65, 12.811], [3.079, 8.064, 10.658], [3.682, 6.761, 11.442], [9.367, 2.288, 9.835], [3.076, 2.492, 6.19], [6.585, 5.57, 14.87], [0.035, 5.796, 10.556], [6.43, 4.784, 8.835], [8.486, 7.182, 12.568], [9.149, 4.119, 7.847], [3.205, 6.135, 12.877], [2.651, 0.53, 7.725], [2.437, 9.155, 11.641], [9.586, 7.378, 6.833], [9.504, 0.503, 5.408], [8.792, 3.213, 5.408], [6.974, 1.133, 5.218], [3.098, 2.152, 11.382], [6.045, 9.573, 6.563], [6.392, 1.454, 11.44], [5.433, 1.809, 7.106], [8.686, 4.574, 6.353], [10.322, 1.062, 12.211], [8.945, 0.73, 13.046], [1.139, 4.778, 11.229], [1.196, 0.878, 8.359], [6.618, 2.784, 16.988], [10.424, 8.464, 5.936], [8.549, 2.5, 19.164], [3.307, 2.521, 16.991], [1.252, 4.567, 17.955], [1.928, 0.965, 16.065], [10.259, 1.299, 20.966], [3.052, 3.66, 18.659], [5.014, 7.992, 19.166], [5.273, 5.869, 15.743], [5.067, 1.527, 17.275], [1.723, 6.515, 17.572], [10.181, 9.078, 18.405], [8.481, 6.441, 17.441], [6.759, 5.078, 22.355], [8.242, 7.84, 19.024], [5.01, 9.03, 22.72], [5.021, 2.871, 19.035], [5.01, 7.662, 21.249], [2.682, 2.0, 14.448], [3.254, 3.828, 20.769], [6.758, 6.546, 20.96], [10.262, 3.827, 20.772], [10.258, 5.076, 22.358], [3.256, 1.298, 20.964], [6.808, 9.352, 18.687], [5.006, 3.781, 22.72], [1.511, 9.027, 22.721], [1.147, 6.741, 15.754], [10.258, 6.546, 20.965], [5.154, 0.1, 18.7], [1.511, 3.78, 22.732], [1.508, 0.969, 22.782], [8.508, 0.973, 22.78], [1.422, 10.167, 17.9], [8.505, 6.225, 22.779], [6.766, 3.825, 20.772], [5.01, 0.971, 22.774], [3.589, 5.505, 18.121], [5.009, 2.412, 21.248], [6.766, 9.075, 20.766], [10.346, 3.084, 18.292], [1.508, 7.661, 21.246], [1.507, 6.223, 22.779], [8.509, 7.664, 21.247], [5.033, 6.764, 17.487], [6.663, 5.716, 18.198], [9.691, 8.942, 16.408], [0.294, 1.956, 16.743], [1.728, 7.951, 19.125], [10.259, 10.324, 22.352], [3.24, 9.322, 18.513], [10.303, 7.019, 18.016], [6.508, 8.743, 13.911], [3.26, 6.547, 20.964], [6.761, 10.327, 22.351], [10.261, 9.076, 20.765], [4.009, 10.218, 13.66], [7.058, 3.752, 18.608], [8.515, 10.294, 18.293], [1.508, 2.414, 21.256], [8.511, 2.416, 21.253], [3.258, 10.323, 22.351], [8.514, 3.781, 22.73], [1.547, 2.403, 19.204], [8.918, 4.561, 17.814], [3.258, 5.076, 22.356], [6.762, 1.298, 20.961], [6.66, 4.016, 14.389], [5.01, 6.224, 22.782], [8.512, 9.03, 22.722], [5.234, 9.528, 15.206], [3.258, 9.075, 20.764], [6.068, 0.667, 15.676], [6.174, 8.498, 16.877], [3.166, 3.788, 14.787], [1.544, 9.798, 14.902], [0.362, 8.109, 13.357], [3.719, 10.458, 16.615], [5.691, 4.15, 12.799], [3.34, 7.9, 17.095], [2.489, 9.033, 13.443], [8.782, 9.64, 12.72], [8.934, 0.246, 16.181], [0.403, 8.294, 15.21], [7.292, 2.27, 15.129], [8.69, 5.459, 11.604], [3.216, 7.384, 13.909], [3.657, 1.451, 12.995], [4.018, 4.791, 13.358]]}, "structure_after_r2SCAN": {"cell_angstrom": [10.5, 10.5, 28.0], "elements": "O Si Si Si O O O Si O O O O O O O Si O O Si Si O O Si O O Si O O Si O Si O Si O Si O O O Si O O O O O Si Si O O O Si O O O O Si O O Si O O O O O Si O Si O Si Si Si O O O O O Hf O Hf O O Hf Hf Hf Hf Hf O O O Hf O O O O Hf O Hf O O O O O O O O O O O O O Hf O Hf Hf O Hf Hf O O O O Hf Hf O O O Hf O O Hf O Hf Hf Hf O O O Hf O O O O Hf O O O Li O O O Ga O Ga O Li Ga Li Li O Ga O", "tags": "1110101001101010110001001000111010000111111011110110101010000101001110101111211111112121212222212212122212221221222111112111222111222211221221211111111111111111", "positions_angstrom": [[10.158, 8.386, 10.752], [5.848, 9.098, 10.258], [9.717, 8.365, 12.314], [6.634, 8.382, 7.476], [5.497, 2.192, 12.584], [3.826, 2.789, 8.791], [7.885, 1.459, 12.156], [9.465, 2.589, 8.244], [0.504, 2.255, 7.78], [6.403, 6.248, 13.336], [1.935, 7.6, 9.602], [0.215, 10.23, 7.737], [4.344, 8.728, 9.798], [9.564, 5.928, 6.056], [5.892, 0.03, 11.012], [0.152, 10.073, 6.102], [0.387, 3.447, 11.531], [6.513, 2.367, 10.081], [8.408, 1.641, 5.807], [4.251, 2.934, 7.251], [5.741, 6.997, 7.478], [6.384, 7.985, 11.3], [5.97, 5.375, 7.399], [7.142, 5.053, 6.335], [7.129, 4.509, 11.452], [5.689, 0.572, 6.069], [8.088, 7.968, 6.933], [10.138, 7.206, 8.367], [0.117, 1.969, 10.883], [1.787, 5.462, 12.576], [6.295, 3.97, 10.188], [8.391, 1.663, 7.442], [3.472, 3.281, 10.287], [6.766, 9.087, 8.918], [2.854, 0.858, 6.115], [1.548, 0.157, 5.443], [4.211, 0.313, 5.399], [1.165, 1.099, 9.956], [0.362, 7.299, 9.787], [8.165, 6.203, 15.423], [4.776, 4.155, 10.765], [8.99, 1.124, 14.561], [2.296, 4.389, 10.128], [4.683, 4.481, 6.952], [6.977, 7.653, 12.76], [3.108, 8.086, 10.635], [3.69, 6.753, 11.384], [9.388, 2.291, 9.834], [3.076, 2.492, 6.19], [6.816, 5.574, 14.812], [0.117, 5.852, 10.568], [6.43, 4.784, 8.835], [8.552, 7.208, 12.47], [9.149, 4.119, 7.847], [3.283, 6.136, 12.845], [2.651, 0.53, 7.725], [2.496, 9.167, 11.646], [9.586, 7.378, 6.833], [9.504, 0.503, 5.408], [8.792, 3.213, 5.408], [6.974, 1.133, 5.218], [3.13, 2.155, 11.37], [6.045, 9.573, 6.563], [6.471, 1.464, 11.44], [5.433, 1.809, 7.106], [8.686, 4.574, 6.353], [10.4, 1.091, 12.198], [9.045, 0.74, 13.043], [1.194, 4.801, 11.227], [1.196, 0.878, 8.359], [6.945, 2.858, 16.917], [10.424, 8.464, 5.936], [8.867, 2.628, 19.074], [3.588, 2.621, 16.887], [1.592, 4.645, 17.817], [2.138, 0.987, 16.032], [10.58, 1.406, 20.875], [3.366, 3.759, 18.565], [5.314, 8.105, 19.078], [5.53, 5.88, 15.718], [5.351, 1.654, 17.187], [2.027, 6.596, 17.493], [10.466, 9.111, 18.394], [8.825, 6.593, 17.29], [7.08, 5.185, 22.264], [8.559, 7.938, 18.941], [5.331, 9.137, 22.628], [5.333, 2.982, 18.934], [5.332, 7.769, 21.158], [2.782, 2.008, 14.39], [3.576, 3.934, 20.678], [7.08, 6.653, 20.869], [10.583, 3.934, 20.681], [10.58, 5.183, 22.267], [3.578, 1.405, 20.873], [7.116, 9.454, 18.599], [5.327, 3.888, 22.629], [1.833, 9.134, 22.63], [1.35, 6.764, 15.705], [10.579, 6.653, 20.874], [5.481, 0.209, 18.596], [1.832, 3.887, 22.641], [1.829, 1.076, 22.69], [8.83, 1.08, 22.689], [1.659, 10.197, 17.798], [8.826, 6.332, 22.688], [7.087, 3.932, 20.681], [5.331, 1.078, 22.682], [3.903, 5.621, 18.103], [5.33, 2.519, 21.157], [7.087, 9.182, 20.675], [10.649, 3.214, 18.204], [1.829, 7.768, 21.155], [1.829, 6.33, 22.688], [8.831, 7.77, 21.156], [5.346, 6.838, 17.422], [7.019, 5.853, 18.091], [9.771, 8.754, 16.395], [0.54, 2.013, 16.696], [2.074, 8.039, 19.047], [10.58, 10.43, 22.261], [3.554, 9.392, 18.426], [10.642, 7.049, 18.06], [6.61, 8.743, 13.868], [3.582, 6.654, 20.873], [7.082, 10.434, 22.26], [10.582, 9.183, 20.674], [4.14, 10.238, 13.648], [7.392, 3.88, 18.504], [8.838, 10.381, 18.223], [1.829, 2.521, 21.164], [8.832, 2.523, 21.162], [3.579, 10.43, 22.26], [8.835, 3.888, 22.639], [1.856, 2.515, 19.114], [9.244, 4.693, 17.692], [3.579, 5.183, 22.265], [7.084, 1.405, 20.87], [6.849, 4.02, 14.327], [5.332, 6.33, 22.691], [8.833, 9.137, 22.631], [5.424, 9.606, 15.192], [3.579, 9.182, 20.673], [6.248, 0.773, 15.544], [6.46, 8.594, 16.799], [3.148, 3.804, 14.719], [1.667, 9.798, 14.89], [0.422, 8.077, 13.32], [3.957, 10.545, 16.584], [5.79, 4.17, 12.804], [3.662, 7.989, 16.978], [2.653, 9.054, 13.44], [8.873, 9.66, 12.708], [9.194, 0.262, 16.191], [0.53, 8.276, 15.149], [7.542, 2.311, 15.076], [8.751, 5.451, 11.598], [3.335, 7.387, 13.862], [3.755, 1.456, 12.951], [4.114, 4.809, 13.336]]}, "run_times": ["melt and quench of 2 cells with the learned potential PET-MAD, 64 runs (160 atoms): 3,092 to 6,317 s each on 4 vCPUs (AMD EPYC, Intel Xeon).", "r²SCAN relaxation, 128 runs (160 atoms): 94 to 675 s each on 16 vCPUs (AMD EPYC, Intel Xeon).", "HSE06 single point, 4 runs (160 atoms): 408 to 799 s each on 16 vCPUs (AMD EPYC, Intel Xeon)."]}